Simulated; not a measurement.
{"formula": "Ag2Au3Zn6", "space_group": "Cmmm", "property": "electric field gradients and quadrupole couplings", "method": {"name": "r²SCAN", "program": "dft", "known_error": "These runs use's own PAW data, which differ from the ground state's."}, "notes": ["The gradients are for atoms at rest. Vzz is the tensor's principal value of largest size. A coupling is the size of eQVzz/h, for the isotope's tabulated quadrupole moment Q (Stone, IAEA, INDC(NDS)-0833, 2021). A site's number counts its element's sites in the structure's order.", "Spin–orbit coupling is left out, which can move the gradients at and beside Au. In our tests it moved some heavy elements' by next to nothing, and Bi's in Bi₂Se₃ by over half."], "caution": "Some of these results are doubtful; see the notes after them.", "structure": {"cell": {"a": 8.473, "b": 14.706, "c": 2.858}, "sites": [["Ag", "4g", 0.2156, 0, 0], ["Au", "2c", 0.5, 0, 0.5], ["Au", "4i", 0, 0.2464, 0], ["Zn", "4j", 0, 0.0934, 0.5], ["Zn", "8q", 0.2034, 0.3451, 0.5]], "relaxed_in": "r²SCAN", "starting_structure": "a calculated one from the Alexandria database"}, "values": {"sites": {"Ag": {"Vzz_1e21_V_per_m2": 3.84, "asymmetry": 0.61}, "Au1": {"Vzz_1e21_V_per_m2": 27.2, "asymmetry": 0.02, "Vzz_axis": "along b", "isotope": "197Au", "quadrupole_coupling_size_MHz": 360, "highest_NQR_line_MHz": 180}, "Au2": {"Vzz_1e21_V_per_m2": -13.9, "asymmetry": 0.37, "Vzz_axis": "along c (towards a neighbouring Au)", "isotope": "197Au", "quadrupole_coupling_size_MHz": 184, "highest_NQR_line_MHz": 94.1}, "Zn1": {"Vzz_1e21_V_per_m2": -1.02, "asymmetry": 0.77, "isotope": "67Zn", "quadrupole_coupling_size_MHz": 3.01, "highest_NQR_line_MHz": 0.828}, "Zn2": {"Vzz_1e21_V_per_m2": -4.04, "asymmetry": 0.98, "isotope": "67Zn", "quadrupole_coupling_size_MHz": 11.9, "highest_NQR_line_MHz": 3.16}}}, "ground_state": {"method": "r²SCAN", "program": "dft", "energy_above_hull_meV_per_atom": 98, "magnetic_order": "none"}, "notes_on_the_results": {"notes": ["By Löwdin's projections in the DFT code, Au1's d orbitals hold 9.82 electrons, and dxy + dx²−y² − (dxz + dyz)/2 − dz² is −0.01, with z along the axis of Vzz; Au2's d orbitals hold 9.78 electrons, and dxy + dx²−y² − (dxz + dyz)/2 − dz² is +0.02, with z along the axis of Vzz. These counts move charge from anions to cations, so they compare only between sites with like neighbours, and to about 0.03 electron. A positive imbalance makes Vzz more positive, but uneven p orbitals, which aren't counted, often outweigh it.", "The gradient at Au1 and Au2 is less sure than the known error says. Those of linear gold(I) were 11 to 38% too small, and those of square-planar gold(III) up to 1.9 mm/s off, most of all where the measured one is near zero.", "At Ag, Zn1 and Zn2, a coarser mesh of k-points may change the gradient by up to a quarter, or by 0.04 × 10²¹ V/m² where it is small.", "Where the asymmetry is near 1, Vzz's sign and axis say little."]}, "run_times": {"this_property": ["r²SCAN single point with electric field gradients (11 atoms, 1,152 k-points): 56 s on 4 vCPUs (Intel Xeon).", "r²SCAN single point with electric field gradients on a coarser k-mesh as a check (11 atoms, 480 k-points): 20 s on 4 vCPUs (Intel Xeon).", "r²SCAN single point (11 atoms, 480 k-points): 79 s on 4 vCPUs (Intel Xeon).", "Together these used 10 vCPU-minutes."]}}